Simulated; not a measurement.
{"formula": "Cr2Mn", "space_group": "Cmcm", "property": "altermagnetism and spin splitting", "method": {"name": "r²SCAN", "program": "dft", "known_error": "Its classing of a given order agreed with a second analysis for all 137 antiferromagnets in our tests, so it is as sure as the calculated order and structure."}, "notes": ["The remaining notes are on the crystal's structure and ground state.", "r²SCAN puts the magnetic metals Cr, Fe and Co too low in energy beside many of their compounds, so one that has been made can seem unstable, most of all where that element is among its competing phases.", "r²SCAN can give a metal moments that are too large, or that the real one lacks, and can choose the wrong order.", "r²SCAN's large moments on Cr or Mn made several metals' volumes over 5% too large in our tests."], "structure": {"cell": {"a": 2.975, "b": 12.963, "c": 4.309}, "sites": [["Cr", "4c", 0, 0.0835, 0.25], ["Cr", "4c", 0, 0.7498, 0.25], ["Mn", "4c", 0, 0.4137, 0.25]], "relaxed_in": "r²SCAN", "starting_structure": "a calculated one from the Alexandria database"}, "values": {"is_altermagnet": false, "largest_spin_moment_within_a_sphere_μB": 3.63}, "ground_state": {"method": "r²SCAN", "program": "dft", "energy_above_hull_meV_per_atom": 23, "magnetic_order": "antiferromagnetic"}, "notes_on_the_results": {"notes": ["In the calculated order, spins are opposed in all of the Cr2–Mn pairs at 2.59 Å and in all of the Cr1–Mn pairs at 2.62 Å. An element's sites are numbered as they come in the structure. The real crystal's pattern can be another.", "It isn't an altermagnet, since a translation takes one spin's atoms to the other's, which makes the two spins' bands the same at every k-point. None of the orders that were searched is one."]}}